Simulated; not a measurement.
{"material": "GaN with Sc on 29.2% of the cation sites, stress-free", "series": ["GaN with n Sc on cation sites, in a cell of 48 formula units, stress-free: the number n changes"], "method": "Plane-wave PAW DFT in our DFT code, with static nuclei, in a neutral periodic cell of 48 formula units, Ga34Sc14N48. Structures were searched with the learned potential PET-MAD, which also proposed the steps, and relaxed on r²SCAN+rVV10's forces at the k-point (¼, ¼, ¼). Values in r²SCAN, PBEsol and LDA are each relaxed again in that functional, on its own lattice, and HSE06's are single points on the r²SCAN+rVV10 structures. Energies, gaps and charges are taken on four k-points that include Γ, after a search for lower electronic states, which also tries spin in the main method, and in the others if the gap is narrow. A gap is between the last filled and the first empty level there, a defect's included. The smooth cutoff is centred at 570 eV, or 510 eV in HSE06. The cell's size and c/a are free, and it keeps its hexagonal or cubic shape. The cations are in one fixed quasi-random arrangement. Coordinations are Hoppe's effective ones, with their weighted bond lengths. The layered structure is the wurtzite's own cell, relaxed with each column's mean buckling held at zero, so it needn't be a minimum. Rock salt and zinc blende have a quasi-random arrangement of their own. Two cells' levels are lined up by the mean electrostatic potential at their N atoms. There is no vibrational, surface or interface energy.", "known_errors": ["The checks against measurements give mean differences, for r²SCAN+rVV10 unless another method is named. Our marks were set beforehand. A value's is in brackets, and changes between compositions or stresses have to be within 50% of their size, with 80% going the right way.", "The lattice constant a, against AlScN and GaScN films: 0.8% off on 13 values (mark 1%); the changes are 31% off; 9 of 9 go the right way. This met our marks.", "The ratio c/a, against AlScN, AlBN, GaScN and ZnMgO films: 0.9% off on 20 values (mark 1.5%); the changes are 33% off; 12 of 12 go the right way. This met our marks.", "The HSE06 gap, against AlScN, AlBN, AlYN and ZnMgO films: 12% off on 13 values (mark 10%); the changes are 39% off; 7 of 8 go the right way. This missed our marks.", "The dopant's share past which rock salt is lower than wurtzite, against where it first appears in films: 33% off on 4 values (mark 25%). This missed our marks. It's 49% against 35 to 40% in AlScN, 37% against 58% in ZnMgO, and 19% against 30% in AlCrN.", "Other dopants weren't checked, nor the effects of vacancies or strain.", "VASP's r²SCAN+rVV10 differs by 1% on 7 energies (of 339 meV per formula unit on average).", "In undoped crystals, on 33 energies (of 350 meV per formula unit on average), the differences from the RPA are 3% for r²SCAN+rVV10, 5% for r²SCAN, 9% for PBEsol, 6% for LDA and 4% for HSE06.", "A doped cell's stress-free phases are searched twice, the second time harder. So a lower form may remain.", "Another quasi-random arrangement of the dopants changed 36 energies between phases by 5% on average, and 27 meV per formula unit at most."], "energy_over_the_wurtzite_phase_meV_per_formula_unit": {"layered hexagonal (held flat)": {"r²SCAN+rVV10": 234.9, "r²SCAN": 246.2, "PBEsol": 215.6, "LDA": 217.1, "HSE06": 243.9, "methods_agree_on_the_sign": "yes"}, "rock salt": {"r²SCAN+rVV10": 409.9, "r²SCAN": 466.4, "PBEsol": 385.7, "LDA": 379.1, "HSE06": 473.7, "methods_agree_on_the_sign": "yes"}, "zinc blende": {"r²SCAN+rVV10": 56.4, "r²SCAN": 56.1, "PBEsol": 50.7, "LDA": 51.1, "HSE06": 61.0, "methods_agree_on_the_sign": "yes"}}, "lowest_of_these": {"r²SCAN+rVV10": "wurtzite", "r²SCAN": "wurtzite", "PBEsol": "wurtzite", "LDA": "wurtzite", "HSE06": "wurtzite"}, "changes": {"from": "GaN, stress-free", "the layered hexagonal (held flat) phase's energy over the wurtzite phase's, in meV per formula unit": {"r²SCAN+rVV10": -255.3, "r²SCAN": -249.2, "PBEsol": -252.5, "LDA": -269.9, "HSE06": -245.8, "methods_agree_on_the_sign": "yes"}, "the rock salt phase's energy over the wurtzite phase's, in meV per formula unit": {"r²SCAN+rVV10": -481.4, "r²SCAN": -480.7, "PBEsol": -474.8, "LDA": -501.5, "HSE06": -481.4, "methods_agree_on_the_sign": "yes"}, "the zinc blende phase's energy over the wurtzite phase's, in meV per formula unit": {"r²SCAN+rVV10": 42.7, "r²SCAN": 42.1, "PBEsol": 39.1, "LDA": 40.3, "HSE06": 42.1, "methods_agree_on_the_sign": "yes"}, "the wurtzite phase's gap, in eV": {"r²SCAN+rVV10": 0.55, "r²SCAN": 0.56, "PBEsol": 0.58, "LDA": 0.55, "HSE06": 0.48, "methods_agree_on_the_sign": "yes"}, "the wurtzite phase's last filled and first empty levels, in eV": {"HSE06": [-0.6, -0.13]}}, "phases": {"wurtzite": {"search": "PET-MAD relaxed 51 starts, of which 51 kept this phase, and r²SCAN+rVV10 refined 2.", "r²SCAN+rVV10": {"a_A": 3.282, "c_A": 5.195, "c_over_a": 1.583, "mean_u": 0.3846, "least_and_most_buckling_of_a_column_A": [0.47, 0.66], "volume_per_cation_site_A3": 24.23, "by_element": {"Ga": {"coordination": 4.0, "bond_A": 1.957, "bader_charge_e": 1.65}, "Sc": {"coordination": 4.0, "bond_A": 2.076, "bader_charge_e": 1.89}, "N": {"coordination": 3.9, "bond_A": 1.984, "bader_charge_e": -1.72}}}, "r²SCAN": {"a_A": 3.288, "c_A": 5.21}, "PBEsol": {"a_A": 3.283, "c_A": 5.198}, "LDA": {"a_A": 3.253, "c_A": 5.149}, "gap_eV": {"r²SCAN+rVV10": 2.92, "r²SCAN": 2.92, "PBEsol": 2.47, "LDA": 2.68, "HSE06": 3.74}}, "layered hexagonal (held flat)": {"r²SCAN+rVV10": {"a_A": 3.433, "c_A": 4.552, "c_over_a": 1.326, "mean_u": 0.5, "least_and_most_buckling_of_a_column_A": [0.0, 0.0], "volume_per_cation_site_A3": 23.23, "by_element": {"Ga": {"coordination": 4.0, "bond_A": 1.993, "bader_charge_e": 1.68}, "Sc": {"coordination": 4.7, "bond_A": 2.122, "bader_charge_e": 1.9}, "N": {"coordination": 4.1, "bond_A": 2.027, "bader_charge_e": -1.74}}}, "r²SCAN": {"a_A": 3.436, "c_A": 4.576}, "PBEsol": {"a_A": 3.435, "c_A": 4.549}, "LDA": {"a_A": 3.406, "c_A": 4.503}, "gap_eV": {"r²SCAN+rVV10": 2.09, "r²SCAN": 2.08, "PBEsol": 1.65, "LDA": 1.87, "HSE06": 2.86}, "last_filled_and_first_empty_levels'_shifts_from_the_wurtzite_phase_eV": {"HSE06": [0.85, -0.03]}}, "rock salt": {"search": "PET-MAD relaxed 51 starts, of which 51 kept this phase, and r²SCAN+rVV10 refined 2.", "r²SCAN+rVV10": {"a_A": 4.302, "volume_per_cation_site_A3": 19.9, "by_element": {"Ga": {"coordination": 5.9, "bond_A": 2.128, "bader_charge_e": 1.71}, "Sc": {"coordination": 5.9, "bond_A": 2.193, "bader_charge_e": 1.92}, "N": {"coordination": 5.9, "bond_A": 2.145, "bader_charge_e": -1.77}}}, "r²SCAN": {"a_A": 4.311}, "PBEsol": {"a_A": 4.303}, "LDA": {"a_A": 4.265}, "gap_eV": {"r²SCAN+rVV10": 2.37, "r²SCAN": 2.37, "PBEsol": 1.89, "LDA": 1.88, "HSE06": 3.17}, "last_filled_and_first_empty_levels'_shifts_from_the_wurtzite_phase_eV": {"HSE06": [0.61, 0.04]}}, "zinc blende": {"search": "PET-MAD relaxed 51 starts, of which 51 kept this phase, and r²SCAN+rVV10 refined 2.", "r²SCAN+rVV10": {"a_A": 4.599, "volume_per_cation_site_A3": 24.31, "by_element": {"Ga": {"coordination": 4.0, "bond_A": 1.96, "bader_charge_e": 1.62}, "Sc": {"coordination": 4.0, "bond_A": 2.07, "bader_charge_e": 1.88}, "N": {"coordination": 3.9, "bond_A": 1.986, "bader_charge_e": -1.7}}}, "r²SCAN": {"a_A": 4.608}, "PBEsol": {"a_A": 4.6}, "LDA": {"a_A": 4.558}, "gap_eV": {"r²SCAN+rVV10": 2.83, "r²SCAN": 2.83, "PBEsol": 2.39, "LDA": 2.59, "HSE06": 3.64}, "last_filled_and_first_empty_levels'_shifts_from_the_wurtzite_phase_eV": {"HSE06": [-0.12, -0.22]}}}, "r²SCAN+rVV10_structure_of_the_wurtzite_phase": {"cell_A": [[9.846, 0.0, 0.0], [0.0, 11.369, 0.0], [0.0, 0.0, 10.39]], "fractional_positions": {"Ga": "0.9994 0.0078 0.0000; 0.1636 0.2512 0.0016; 0.9985 0.1648 0.2513; 0.1624 0.4126 0.2495; 0.9945 0.0050 0.5020; 0.1558 0.2534 0.5007; 0.9960 0.1697 0.7515; 0.1608 0.4163 0.7516; 0.0020 0.4961 0.9992; 0.9983 0.6672 0.2535; 0.1596 0.9220 0.2536; 0.9927 0.4959 0.5025; 0.9967 0.6634 0.7483; 0.1611 0.9194 0.7500; 0.3309 0.1721 0.2583; 0.5032 0.4096 0.2559; 0.5079 0.2485 0.5009; 0.3327 0.4950 0.0062; 0.5011 0.7482 0.9991; 0.5063 0.9199 0.2546; 0.5086 0.7498 0.5033; 0.5034 0.9140 0.7475; 0.8353 0.2495 0.9999; 0.6691 0.1621 0.2558; 0.6723 0.9978 0.5031; 0.8322 0.2496 0.5032; 0.6732 0.1655 0.7486; 0.8366 0.4166 0.7534; 0.6637 0.4994 0.9990; 0.8372 0.9186 0.2541; 0.6750 0.5004 0.5040; 0.8318 0.7499 0.5042; 0.6720 0.6682 0.7503; 0.8386 0.9195 0.7480", "Sc": "0.1588 0.7508 0.9985; 0.1594 0.7518 0.4963; 0.3309 0.0003 0.0043; 0.5006 0.2534 0.0021; 0.3353 0.0001 0.4868; 0.3283 0.1653 0.7403; 0.5046 0.4175 0.7426; 0.3351 0.6680 0.2413; 0.3310 0.4950 0.4891; 0.3339 0.6665 0.7513; 0.6711 0.0004 0.9954; 0.8348 0.4133 0.2451; 0.8349 0.7497 0.9926; 0.6686 0.6691 0.2494", "N": "0.9988 0.0033 0.1895; 0.1633 0.2477 0.1916; 0.9949 0.1673 0.4399; 0.1499 0.4130 0.4360; 0.9994 0.0058 0.6897; 0.1518 0.2555 0.6877; 0.9998 0.1714 0.9403; 0.1669 0.4150 0.9419; 0.0091 0.5055 0.1863; 0.1581 0.7573 0.2017; 0.9866 0.6583 0.4414; 0.1523 0.9248 0.4393; 0.9985 0.4993 0.6913; 0.1570 0.7538 0.6993; 0.9981 0.6532 0.9340; 0.1568 0.9241 0.9380; 0.3336 0.0033 0.2116; 0.5019 0.2445 0.2037; 0.3307 0.1817 0.4489; 0.5152 0.4124 0.4462; 0.3330 0.9881 0.6896; 0.5105 0.2427 0.6890; 0.3256 0.1714 0.9405; 0.4982 0.4242 0.9414; 0.3341 0.4853 0.1989; 0.5030 0.7625 0.1856; 0.3420 0.6727 0.4437; 0.5153 0.9115 0.4416; 0.3230 0.4948 0.6877; 0.5117 0.7511 0.6905; 0.3358 0.6610 0.9571; 0.4994 0.9086 0.9350; 0.6704 0.9998 0.1971; 0.8328 0.2388 0.1881; 0.6702 0.1625 0.4444; 0.8318 0.4126 0.4453; 0.6705 0.9994 0.6932; 0.8337 0.2517 0.6917; 0.6745 0.1727 0.9353; 0.8333 0.4156 0.9451; 0.6576 0.4955 0.1868; 0.8425 0.7562 0.1923; 0.6702 0.6648 0.4490; 0.8355 0.9156 0.4440; 0.6812 0.5062 0.6916; 0.8359 0.7531 0.6947; 0.6596 0.6617 0.9398; 0.8456 0.9224 0.9340"}}, "run_times": ["one phase's search with PET-MAD, and its r²SCAN+rVV10 relaxations in our DFT code, 3 runs (96 atoms): 111 to 145 s each on 4 vCPUs (AMD EPYC).", "one phase's search with PET-MAD, and its r²SCAN+rVV10 relaxations in our DFT code, 3 runs (96 atoms): 148 to 208 s each on 8 vCPUs (AMD EPYC).", "one route's r²SCAN+rVV10 relaxations and elastic bands in our DFT code, with starts and steps from PET-MAD (96 atoms): 752 s on 4 vCPUs (AMD EPYC).", "r²SCAN+rVV10 single points in our DFT code, with a search for lower electronic states and Bader charges (96 atoms): 588 s on 8 vCPUs (AMD EPYC).", "the phases, bands and saddle relaxed again in r²SCAN, in our DFT code, with steps from PET-MAD (96 atoms): 874 s on 4 vCPUs (AMD EPYC).", "r²SCAN single points in our DFT code, with a search for lower electronic states (96 atoms): 287 s on 8 vCPUs (AMD EPYC).", "the phases, bands and saddle relaxed again in PBEsol, in our DFT code, with steps from PET-MAD (96 atoms): 429 s on 4 vCPUs (AMD EPYC).", "PBEsol single points in our DFT code, with a search for lower electronic states (96 atoms): 105 s on 8 vCPUs (AMD EPYC).", "the phases, bands and saddle relaxed again in LDA, in our DFT code, with steps from PET-MAD (96 atoms): 576 s on 4 vCPUs (AMD EPYC).", "LDA single points in our DFT code, with a search for lower electronic states (96 atoms): 98 s on 8 vCPUs (AMD EPYC).", "HSE06 single points in our DFT code, with a search for lower electronic states (96 atoms): 48 s on one H200."]}